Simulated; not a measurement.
{"step": "CH2NH2* → CH2NH* + H*", "face": "Ru(10-11)", "about": "Part of a network of reactions for the thermal atomic layer deposition of Ru on itself. The slab was cut from the crystal at rev-vdW-DF2's lattice (a = 2.711, c = 4.276 Å), and is 6.5 Å thick, with its lowest 50% of atoms held. In rev-vdW-DF2 its surface energy is 10% above that of the lowest face that was tried, (0001). In rev-vdW-DF2's tests of this slab with Cl, CO and an adatom, a finer k-mesh than the energies' moved an energy of adsorption by up to 0.02 eV (1.0%), a wider cell (where the site was the same) by 0.008 eV (0.4%), and more held layers by 0.09 eV (4.8%), where the percentages are of those energies' mean size.", "method": "Plane-wave PAW DFT in our DFT code. rev-vdW-DF2 made the structures and vibrations, from starts that learned potentials proposed, and r²SCAN+rVV10, optB88-vdW and RPBE are single points on those structures. optB88-vdW is close kin to rev-vdW-DF2, so their agreement shows little, and RPBE has no dispersion, so it binds large fragments too weakly. A star marks what is adsorbed. Each fragment is alone in its cell on a clean face, where a film that grows is crowded and rough. Energies are electronic, with no zero-point energy unless they say so. The slab is Ru56, with its lowest 28 atoms held, in a cell of 0.93 nm² by 22.5 Å, with a dipole correction. Its k-mesh is 2×2 shifted for structures and 3×3 for energies, which are extrapolated from a Gaussian smearing of 0.2 eV. Each energy had a search for lower electronic states. rev-vdW-DF2's also tested for a magnet, and the other methods have spin only where it found one. Wavenumbers are with the slab held still, so by the reduced mass the stretch of a bond to one of its atoms is too low, by up to about half where that atom is much the lighter. Reactants and products are each at their lowest found, and apart, from runs that aren't among those timed here. Atoms count as bonded within 1.22 times the sum of their covalent radii plus 0.1 Å, and hollows of different stacking aren't told apart.", "search": "The learned potential PET-MAD began 18 scans and 40 guesses with the bonds half made, and refined the lowest, which it also tried at 24 other places. Another learned potential climbed from 32 copies of the lowest tops. DFT tried 4 of the lowest paths, and a lower one may exist. Moves between sites and conformers are taken to be faster than the step. One calculator jumped between all these structures, which is the likely cause of any warning on its trajectory's energy.", "known_errors": ["Against 15 barriers of small molecules on Ru, Rh, Ir and NiAl, derived from measurements (three are those of functionals that match molecular beams, one of them RPBE), the mean absolute error was 0.41 eV (46% of the mean size) in rev-vdW-DF2, 0.50 (55%) in r²SCAN+rVV10, 0.35 (39%) in optB88-vdW and 0.16 (18%) in RPBE. On average rev-vdW-DF2 put the 7 from the gas 0.56 eV (77%) too low, the 5 splittings on the surface 0.29 eV (31%) too low and the 3 recombinations 0.28 eV (22%) too high. In rev-vdW-DF2, 29 differences between them of over 0.2 eV (0.87 on average) were 58% off, and 86% had the right sign. So rev-vdW-DF2 missed our pass mark (0.2 eV and 25%, with differences under 50% off and 85% right in sign). RPBE met it. Trends between faces are barely tested. No measured case had a halogen, a precursor or a large ligand, or was on Mo or a silicide.", "A random 162 steps were searched again on PET-MAD alone, about three times as hard and from another seed. In rev-vdW-DF2 its top was over 0.1 eV lower (about 14% of a typical barrier) in 24, and that much higher in 11. Only 10 of the lower ones were converged saddles that lead to the products, and those were at most 0.5 eV lower.", "As a test of the program alone, VASP made r²SCAN+rVV10 single points on the same structures for 1099 steps of smaller fragments without spin. Its barriers differed from our DFT code's by a mean 0.004 eV (0.6% of their mean size), and by at most 0.03."], "outcome": "The top is a saddle that was converged on DFT's forces, with a negative curvature along its mode. DFT relaxations from its two sides gave the structures before and after it. Those could stop at 0.05 eV/Å, so either may be a shelf and no true minimum.", "top_above_the_reactants_eV": {"rev-vdW-DF2": 0.8, "r²SCAN+rVV10": 0.81, "optB88-vdW": 0.86, "RPBE": 0.95, "range": "0.15 eV, 18% of their mean size (0.06 eV without RPBE)"}, "reaction_energy_eV": {"rev-vdW-DF2": -0.59, "r²SCAN+rVV10": -0.66, "optB88-vdW": -0.53, "RPBE": -0.44, "range": "0.22 eV, 40% of their mean size (0.13 eV without RPBE)", "signs": "agree"}, "rates": {"about": "By transition-state theory, at kT/h over the highest in free energy of the top and the two sides, with no tunnelling, diffusion or count of equivalent paths. Where two fragments meet, a constant is per site, and is to be multiplied by both coverages. The adsorbate's atoms vibrate harmonically on a rigid slab, with imaginary modes and those under 50 cm⁻¹ raised to that, which understates the entropy of what is loosely bound.", "°C": [200, 300, 400], "forward": {"rev-vdW-DF2_zero_point_change_to_the_top_eV": -0.2, "rev-vdW-DF2_prefactor_over_the_top_at_300_°C_per_s": "4.1e+12", "log10_rate_constant_per_s": {"rev-vdW-DF2": [6.2, 7.3, 8.2], "r²SCAN+rVV10": [6.0, 7.2, 8.0], "optB88-vdW": [5.6, 6.8, 7.7], "RPBE": [4.6, 6.0, 7.1], "range": [1.6, 1.3, 1.1], "range_without_RPBE": [0.6, 0.5, 0.5]}}, "backward": {"rev-vdW-DF2_zero_point_change_to_the_top_eV": -0.01, "rev-vdW-DF2_prefactor_over_the_top_at_300_°C_per_s": "1.2e+13", "log10_rate_constant_per_s": {"rev-vdW-DF2": [-1.7, 0.9, 2.7], "r²SCAN+rVV10": [-2.6, 0.2, 2.1], "optB88-vdW": [-1.7, 0.9, 2.8], "RPBE": [-1.6, 1.0, 2.8], "range": [1.0, 0.8, 0.7], "range_without_RPBE": [0.9, 0.7, 0.7]}}}, "in_rev-vdW-DF2": {"apart": {"CH2NH2*": "C to 2 Ru; H to 1 Ru; N to 1 Ru", "CH2NH*": "C to 2 Ru; H to 1 Ru; N to 2 Ru", "H*": "H to 3 Ru"}, "along_the_path": {"before": {"eV_against_the_top_on_the_structures_mesh": -0.56, "parting_N4–H5_Å": 1.03, "bonded": "C to 2 Ru; N to 1 Ru"}, "top": {"eV_against_the_top_on_the_structures_mesh": 0.0, "parting_N4–H5_Å": 1.38, "bonded": "C to 2 Ru; H to 1 Ru (×2); N to 2 Ru"}, "after": {"eV_against_the_top_on_the_structures_mesh": -1.32, "parting_N4–H5_Å": 2.76, "bonded": "C to 2 Ru; H to 1 Ru; N to 2 Ru; H to 3 Ru"}}, "at_the_top": {"bonds_to_the_slab_Å": {"C1–Ru(s)": [2.14, 2.31], "H3–Ru(s)": [1.94], "N4–Ru(s)": [2.13, 2.24], "H5–Ru(s)": [1.73]}, "own_bonds_Å": {"C1–H2": 1.11, "C1–H3": 1.17, "C1–N4": 1.47, "N4–H6": 1.03}, "bader_charge_e": -0.38, "bader_charges_e": {"C1": 0.03, "H2": 0.06, "H3": -0.0, "N4": -0.97, "H5": 0.11, "H6": 0.39}, "work_function_eV": {"clean": 5.2, "with_it": 4.39}, "d_band_centre_of_the_bonded_atoms_when_clean_eV": -1.38, "largest_move_of_a_slab_atom_Å": 0.08, "wavenumbers_cm-1": "1142i 223 266 307 409 477 523 680 862 951 1048 1118 1216 1385 1679 2225 2920 3318", "structure_Å": "C1 0.00 0.00 1.55; H2 -0.48 0.38 2.47; H3 1.09 0.42 1.66; N4 0.05 -1.47 1.51; H5 1.38 -1.83 1.45; H6 -0.13 -1.94 2.40; Ru(s) 1.28 0.70 -0.24; Ru(s) -1.39 0.70 0.08; Ru(s) 1.29 -2.04 -0.26; Ru(s) -1.42 -2.05 0.08"}}, "run_times": ["a search for a fragment's poses with the learned potential PET-MAD (62 atoms): 130 s on 16 vCPUs (Intel Xeon).", "a search for a step's saddles with the learned potential PET-MAD (62 atoms): 834 s on 16 vCPUs (AMD EPYC).", "rev-vdW-DF2 search for a saddle and its ends in our DFT code, with the learned potential PET-MAD choosing the steps, 2 runs (62 atoms): 318 to 1,056 s each on 16 vCPUs (AMD EPYC).", "rev-vdW-DF2 relaxation of a slab in our DFT code (56 atoms): 27 s on 16 vCPUs (AMD EPYC).", "rev-vdW-DF2 single point on a slab in our DFT code, with a search for lower electronic states, 3 runs (56 to 62 atoms): 19 to 257 s each on 16 vCPUs (AMD EPYC).", "r²SCAN+rVV10 single point on a slab in our DFT code, with a search for lower electronic states, 2 runs (56 to 62 atoms): 134 to 229 s each on 16 vCPUs (AMD EPYC).", "optB88-vdW single point on a slab in our DFT code, with a search for lower electronic states, 2 runs (56 to 62 atoms): 45 to 48 s each on 16 vCPUs (AMD EPYC).", "RPBE single point on a slab in our DFT code, with a search for lower electronic states, 2 runs (56 to 62 atoms): 63 to 65 s each on 16 vCPUs (Intel Xeon).", "searches for saddles and their ends with a learned potential, and not DFT (62 atoms): 6 s on one shared H100.", "rev-vdW-DF2 force constants of an adsorbate by finite differences in our DFT code (62 atoms): 406 s on 16 vCPUs (AMD EPYC)."]}